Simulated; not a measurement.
{"formula": "Sn3S4", "space_group": "C2/m", "property": "Seebeck coefficient against doping and temperature", "of": {"carriers": "electrons"}, "method": {"name": "Boltzmann equation at a constant relaxation time, on HSE06's bands with spin–orbit coupling, as our own script fitted them to its levels and r²SCAN's", "program": "The DFT code and BoltzTraP2 26.3.1", "known_error": "In our tests on 16 doped crystals with gaps under 1 eV in r²SCAN, it missed 66 measured coefficients by 20 μV/K in the median, and nine in ten by under 70."}, "notes": ["BoltzTraP2 interpolated the bands from 542 k-points that symmetry leaves distinct, and misses further points near the edges by about 1 meV.", "Each mass is that of one parabolic band with as many electrons and the same conductivity or Seebeck coefficient. Those are of the electrons alone, and count the undoped crystal's own among them.", "The values without an axis are for grains of all orientations side by side. In so low a symmetry the axes are the conductivity's principal ones, which are found anew at each doping and temperature.", "While one sign of carrier conducts, the coefficient depends on how the relaxation time changes with energy, and not on its length. The second set of values has scattering in proportion to the density of states, which in doped crystals missed measurements by more, nearly always falling short, and sometimes had the wrong sign.", "Doping only moves the Fermi level in the static crystal's bands, which is crude at 10²¹ per cm³. Phonon drag and polarons are left out, and whether the crystal can be so doped or so heated isn't calculated."], "caution": "Some of these results are doubtful; see the notes after them.", "values": {"net_doping_per_cm3": [1e+18, 1e+19, 1e+20, 1e+21], "seebeck_coefficient_microvolt_per_K": {"300 K": [-346, -157, -45, -51], "600 K": [-435, -243, -112, -90], "900 K": [-421, -331, -186, -119]}, "seebeck_coefficient_with_scattering_by_density_of_states_microvolt_per_K": {"300 K": [-310, -124, -10, 25], "600 K": [-384, -190, -27, 44], "900 K": [-397, -242, -66, 35]}, "seebeck_coefficient_by_axis_microvolt_per_K": {"best conducting": {"300 K": [-342, -154, -40, -34], "600 K": [-426, -233, -90, -62], "900 K": [-411, -304, -149, -86]}, "second": {"300 K": [-348, -159, -48, -59], "600 K": [-441, -250, -128, -102], "900 K": [-413, -350, -210, -131]}, "third": {"300 K": [-377, -185, -69, -66], "600 K": [-491, -300, -183, -115], "900 K": [-488, -426, -272, -148]}}, "conductivity_over_relaxation_time_1e18_per_ohm_m_s": {"300 K": [0.14, 1.3, 10, 54], "600 K": [0.12, 1.2, 9.5, 50], "900 K": [0.13, 0.97, 8.0, 46]}, "conductivity_over_relaxation_time_by_axis_1e18_per_ohm_m_s": {"best conducting": {"300 K": [0.29, 2.8, 20, 63], "600 K": [0.25, 2.4, 18, 58], "900 K": [0.24, 1.8, 14, 53]}, "second": {"300 K": [0.09, 0.89, 7.3, 52], "600 K": [0.084, 0.82, 7.0, 48], "900 K": [0.094, 0.71, 6.2, 44]}, "third": {"300 K": [0.025, 0.28, 3.6, 46], "600 K": [0.031, 0.32, 4.0, 44], "900 K": [0.047, 0.37, 4.0, 41]}}, "undoped_seebeck_coefficient_microvolt_per_K": {"600 K": -249, "900 K": -193}, "undoped_seebeck_coefficient_with_scattering_by_density_of_states_microvolt_per_K": {"600 K": -489, "900 K": -362}, "undoped_seebeck_coefficient_by_axis_microvolt_per_K": {"best conducting": {"600 K": -274, "900 K": -227}, "second": {"600 K": -221, "900 K": -121}, "third": {"600 K": -140, "900 K": -182}}, "undoped_conductivity_over_relaxation_time_1e18_per_ohm_m_s": {"600 K": 0.0035, "900 K": 0.07}, "undoped_conductivity_over_relaxation_time_by_axis_1e18_per_ohm_m_s": {"best conducting": {"600 K": 0.007, "900 K": 0.13}, "second": {"600 K": 0.0024, "900 K": 0.055}, "third": {"600 K": 0.00099, "900 K": 0.027}}, "undoped_carriers_of_each_sign_per_cm3": {"600 K": 1.9e+16, "900 K": 4.9e+17}, "fermi_level_above_the_conduction_band_bottom_eV": {"300 K": [-0.04, 0.03, 0.22, 0.46], "600 K": [-0.14, -0.01, 0.19, 0.43], "900 K": [-0.26, -0.09, 0.13, 0.4]}, "conductivity_mass_in_electron_masses": {"300 K": [0.21, 0.21, 0.27, 0.52], "600 K": [0.23, 0.24, 0.3, 0.56], "900 K": [0.28, 0.29, 0.35, 0.61]}, "seebeck_mass_in_electron_masses": {"300 K": [0.32, 0.3, 0.33, 1.7], "600 K": [0.32, 0.32, 0.45, 1.6], "900 K": [0.43, 0.44, 0.61, 1.5]}, "highest_power_factor_over_relaxation_time_1e10_W_per_m_K2_s": {"300 K": 14, "600 K": 41, "900 K": 65}, "doping_at_that_power_factor_per_cm3": {"300 K": 1e+21, "600 K": 1e+21, "900 K": 1e+21}, "seebeck_coefficient_at_that_power_factor_microvolt_per_K": {"300 K": -51, "600 K": -90, "900 K": -119}, "with_a_coefficient_of_at_least_100_microvolt_per_K": {"highest_power_factor_over_relaxation_time_1e10_W_per_m_K2_s": {"300 K": 3.3, "600 K": 37}, "doping_at_that_power_factor_per_cm3": {"300 K": 1e+19, "600 K": 7e+20}, "seebeck_coefficient_at_that_power_factor_microvolt_per_K": {"300 K": -154, "600 K": -100}}, "gap_of_these_bands_eV": 0.73}, "structure": {"cell": {"a": 15.052, "b": 3.766, "c": 6.293, "beta": 108.37}, "sites": [["Sn", "2a", 0, 0, 0], ["Sn", "4i", 0.2588, 0, 0.2745], ["S", "4i", 0.1462, 0, 0.8425], ["S", "4i", 0.4189, 0, 0.7339]], "relaxed_in": "r²SCAN+rVV10", "starting_structure": "a calculated one from the Alexandria database"}, "ground_state": {"method": "r²SCAN+rVV10", "program": "dft", "energy_above_hull_meV_per_atom": 90, "magnetic_order": "none"}, "notes_on_the_results": {"notes": ["The bands are r²SCAN's, corrected by a fit to HSE06's own levels at 58 k-points. Near the edges the fit misses a point that is left out of it by about 4 meV, on average.", "The bands have a gap of 0.73 eV, against a gap of 0.47 eV in r²SCAN with spin–orbit coupling.", "Within 0.3 eV of their bottom, the conduction bands have minima at the zone-boundary point k = (1, 0, −0.5) (one valley). Here k is in the reciprocal axes of the conventional cell. Valleys with a barrier of under 15 meV between them count as one.", "The undoped crystal's own electrons and holes change the coefficient by 10 μV/K or more up to 10¹⁸ per cm³ at 900 K, and the second set's often at heavier doping and lower temperature too. Those values hang on the gap, and on giving electrons and holes the same relaxation time.", "The undoped values hang on the gap, and the coefficient above all on the assumption that electrons and holes have the same relaxation time. At 600 K they hold only for a perfect crystal, since a real one's defects can outnumber so few carriers. At 300 K the gap is too wide for the sums to give them.", "The highest power factor is sought among the dopings of 10¹⁷ to 10²¹ per cm³ that give the coefficient the carriers' own sign, and leave the Fermi level within 0.5 eV of the gap. At 300, 600 and 900 K it is still rising at one of those limits. At 300 and 600 K its coefficient is under 100 μV/K in size, so the carriers' own conduction of heat would leave a poor thermoelectric.", "The remaining notes are on the crystal's structure and ground state.", "In r²SCAN+rVV10, a gap as narrow as this crystal's is often half the real one, or less."]}, "run_times": {"this_property": ["r²SCAN single point, 2 runs (7 atoms): 5 s (60 k-points) and 8 s (225 k-points) on 4 vCPUs (AMD EPYC).", "r²SCAN single point with band energies (7 atoms, 135 k-points, bands at 226 k-points): 9 s on 16 vCPUs (AMD EPYC).", "r²SCAN single point with band energies (7 atoms, 135 k-points, bands at 22 k-points): 7 s on 4 vCPUs (AMD EPYC).", "r²SCAN+SOC single point with band energies, 8 runs (7 atoms, 135 k-points): from 6 s (bands at 13 k-points) to 16 s (bands at 163 k-points) on 16 vCPUs, summing to 82 s.", "Gaussian-process model of a hybrid's correction to the bands, 3 runs: 3 to 4 s each on 4 vCPUs (Intel Xeon), summing to 10 s.", "HSE06+SOC single point with band energies, 2 runs (7 atoms, 36 k-points, light settings): 52 s (bands at 20 k-points) and 92 s (bands at 25 k-points) on 16 vCPUs.", "BoltzTraP2, band interpolation and Boltzmann transport (7 atoms, 4 bands, 542 irreducible k-points): 51 s on 4 vCPUs (Intel Xeon).", "BoltzTraP2, band interpolation and search for valleys (7 atoms, 4 bands, 542 irreducible k-points): 43 s on 4 vCPUs (Intel Xeon).", "Together these used 71 vCPU-minutes."]}}